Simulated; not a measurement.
{"material": "Ag(111) on C-ended MoC(0001) (tungsten carbide structure)", "family": "metal films on conducting carbides and nitrides", "design": {"metal": "Ag(111)", "substrate": "MoC(0001):C"}, "interface": "Ag(111) on C-ended MoC(0001) (tungsten carbide structure)", "metal_structure": "fcc", "model": "A clean film on a clean face, at 0 K. It is strained to a common cell with at least six of its atoms to a layer, and never to a smaller one or a multiple of that, even where the two lattices match, so it usually meets the face at many different sites. The work of adhesion is the work to part them, or twice the metal's surface energy if that is less. The contact angle follows from it by the Young–Dupré equation.", "method": "r²SCAN+rVV10 with PAW at 450 eV, in the DFT code. The learned potential PET-MAD searched for the face's reconstruction and the film's placing, and DFT relaxed the lowest that it found, with the ceramic's lower half held and the film's outer layers rigid. There is no dipole correction. Each material's crystal and surface energy, and an insulator's band edges, were calculated once beforehand, and aren't among this design's timed runs.", "check_against_measurements": {"summary": "The work of adhesion was compared with published wetting, mostly read at second hand (Samsonov 1980, Xiao 1996, Nicholas 1998, Frage 2002, and others). Nearly all is of liquid drops, whose works were divided by 0.78, the median ratio of the liquids' measured tensions to the calculated surface energies. Only six pairs on these crystals were scored, too few for a verdict. Changes between Ag, Cu, Co and Ni on TiN were 0.89 J/m² off, against 1.68 for predicting none. The one change of substrate was 2.7 J/m² off, against a single doubtful angle for Co on ZrN, so the least change is supported only for a change of metal. On TiN and TiC, Ag, Cu, Co and Sn came out 0.5 to 1.2 J/m² too high. Pairs that reacted in the laboratory or were disputed were left out, though some are allowed here, such as Co on TiC. The angle was not scored, and the height is unchecked. Those six are all on the rock salt structure. Two that were found later, Cu on Mo₂C and Ag on Ti₂SnC, were missed by 0.1 and 0.2 J/m². The second was calculated to wet fully, so its value is just twice silver's surface energy. The other structures are unchecked, as are films of Sb, Bi and compounds.", "properties": {"work of adhesion": {"bar": "missed, with an error in a change of 1.30 J/m² where at most 0.45 was allowed, on 4 independent changes where 8 were needed", "least_change_taken_as_resolved": "1.5 J/m²"}}}, "warnings": ["This face's ending names its highest atoms, or an ionic crystal's highest cation, which needn't make up its whole outer plane."], "caution": "Some of these results are doubtful; see the notes after them.", "work_of_adhesion_J_per_m2": 2.48, "work_to_part_J_per_m2": 2.87, "work_to_part_before_sides_relax_J_per_m2": 3.4, "work_to_part_by_PET_MAD_J_per_m2": 2.77, "given_back_as_sides_relax_J_per_m2": {"film": 0.25, "ceramic": 0.29}, "contact_angle_degrees": 0, "metal_surface_energy_J_per_m2": 1.24, "ceramic_surface_energy_mean_of_both_faces_J_per_m2": 5.04, "first_layer_above_highest_ceramic_atom_angstrom": 1.68, "first_layer_to_nearest_ceramic_atom": {"Ag–Mo": {"least_angstrom": 2.85, "mean_angstrom": 2.89, "film_atoms": 7, "film_atoms_near_the_least": 7, "near_means_within_angstrom": 0.35}, "Ag–C": {"least_angstrom": 2.33, "mean_angstrom": 2.36, "film_atoms": 7, "film_atoms_near_the_least": 7, "near_means_within_angstrom": 0.35}}, "in_the_top_angstrom_of_a_cell_of_the_bare_face": "1 C", "area_angstrom2": 51.2, "film_principal_strains": [0.0084, 0.0084], "angle_as_laid_between_film_shortest_in_plane_bond_and_face_shortest_repeat_degrees": 21.8, "k_mesh": [4, 4, 1], "crystals": ["MoC is indexed in P-6m2, with a = 2.906 Å, c = 2.815 Å, as DFT relaxed it. It started from the Materials Project's entry mp-2305, which PET-MAD relaxed first."], "structure_relaxed_by_PET_MAD": {"cell_angstrom": [[-7.265, 2.517, 0.0], [1.453, -7.55, 0.0], [0.0, 0.0, 26.799]], "elements": ["Mo", "Mo", "Mo", "Mo", "Mo", "Mo", "Mo", "C", "C", "C", "C", "C", "C", "C", "Mo", "Mo", "Mo", "Mo", "Mo", "Mo", "Mo", "C", "C", "C", "C", "C", "C", "C", "Mo", "Mo", "Mo", "Mo", "Mo", "Mo", "Mo", "C", "C", "C", "C", "C", "C", "C", "Ag", "Ag", "Ag", "Ag", "Ag", "Ag", "Ag", "Ag", "Ag", "Ag", "Ag", "Ag", "Ag", "Ag", "Ag", "Ag", "Ag", "Ag", "Ag", "Ag", "Ag", "Ag", "Ag", "Ag", "Ag", "Ag", "Ag", "Ag"], "positions_angstrom": [[-2.906, -5.033, 5.5], [-4.359, -2.516, 5.5], [-5.812, 0.0, 5.5], [0.0, -5.033, 5.5], [-1.453, -2.516, 5.5], [-2.906, 0.0, 5.5], [-5.812, -5.033, 5.5], [-2.906, -3.356, 6.826], [-4.359, -0.839, 6.826], [-5.812, 1.678, 6.826], [0.0, -3.356, 6.826], [-1.453, -0.839, 6.826], [-1.453, -5.872, 6.826], [-5.812, -3.356, 6.826], [-2.906, -5.033, 8.279], [-4.359, -2.517, 8.279], [-5.812, 0.0, 8.279], [-0.0, -5.033, 8.279], [-1.453, -2.517, 8.279], [-2.906, 0.0, 8.279], [0.0, 0.0, 8.279], [-2.903, -3.352, 9.625], [-4.356, -0.834, 9.631], [-5.81, 1.675, 9.626], [0.001, -3.356, 9.636], [-1.456, -0.838, 9.632], [-1.45, -5.875, 9.632], [-5.815, -3.354, 9.626], [-2.907, -5.031, 11.147], [-4.358, -2.521, 11.145], [-5.809, 0.0, 11.162], [0.003, -5.035, 11.163], [-1.454, -2.518, 11.162], [-2.904, -0.002, 11.153], [0.006, -0.0, 11.148], [-2.919, -3.348, 12.295], [-4.349, -0.845, 12.339], [-5.792, 1.681, 12.298], [0.002, -3.358, 12.368], [-1.45, -0.835, 12.342], [-1.457, -5.88, 12.342], [-5.808, -3.376, 12.296], [-5.963, -3.966, 14.331], [-8.21, -2.221, 14.195], [-10.576, -0.417, 14.336], [-5.576, -1.018, 14.198], [-6.487, -6.891, 14.186], [-8.701, -5.05, 14.08], [-3.746, -5.741, 14.334], [-5.39, -5.554, 16.606], [-7.68, -3.75, 16.566], [-9.917, -1.945, 16.607], [-4.969, -2.639, 16.607], [-7.242, -0.86, 16.529], [-8.071, -6.588, 16.565], [-3.07, -7.346, 16.565], [-4.753, -7.097, 18.946], [-7.036, -5.3, 18.946], [-9.319, -3.502, 18.946], [-4.338, -4.221, 18.946], [-6.621, -2.424, 18.946], [-8.904, -0.626, 18.946], [-3.922, -1.345, 18.946], [-5.998, -3.981, 21.299], [-8.282, -2.184, 21.299], [-10.565, -0.386, 21.299], [-5.583, -1.105, 21.299], [-6.413, -6.858, 21.299], [-8.697, -5.06, 21.299], [-3.715, -5.779, 21.299]]}, "structure_relaxed_by_DFT": {"cell_angstrom": [[-7.265, 2.517, 0.0], [1.453, -7.55, 0.0], [0.0, 0.0, 26.799]], "elements": ["Mo", "Mo", "Mo", "Mo", "Mo", "Mo", "Mo", "C", "C", "C", "C", "C", "C", "C", "Mo", "Mo", "Mo", "Mo", "Mo", "Mo", "Mo", "C", "C", "C", "C", "C", "C", "C", "Mo", "Mo", "Mo", "Mo", "Mo", "Mo", "Mo", "C", "C", "C", "C", "C", "C", "C", "Ag", "Ag", "Ag", "Ag", "Ag", "Ag", "Ag", "Ag", "Ag", "Ag", "Ag", "Ag", "Ag", "Ag", "Ag", "Ag", "Ag", "Ag", "Ag", "Ag", "Ag", "Ag", "Ag", "Ag", "Ag", "Ag", "Ag", "Ag"], "positions_angstrom": [[-2.906, -5.033, 5.5], [-4.359, -2.516, 5.5], [-5.812, 0.0, 5.5], [0.0, -5.033, 5.5], [-1.453, -2.516, 5.5], [-2.906, 0.0, 5.5], [-5.812, -5.033, 5.5], [-2.906, -3.356, 6.826], [-4.359, -0.839, 6.826], [-5.812, 1.678, 6.826], [0.0, -3.356, 6.826], [-1.453, -0.839, 6.826], [-1.453, -5.872, 6.826], [-5.812, -3.356, 6.826], [-2.906, -5.033, 8.279], [-4.359, -2.517, 8.279], [-5.812, 0.0, 8.279], [0.0, -5.033, 8.279], [-1.453, -2.517, 8.279], [-2.906, 0.0, 8.279], [0.0, 0.0, 8.279], [-2.906, -3.356, 9.633], [-4.359, -0.839, 9.634], [-5.813, 1.678, 9.633], [-0.0, -3.356, 9.634], [-1.454, -0.838, 9.633], [-1.454, -5.872, 9.633], [-5.812, -3.355, 9.633], [-2.905, -5.033, 11.123], [-4.36, -2.515, 11.124], [-5.813, -0.001, 11.127], [-0.001, -5.033, 11.126], [-1.453, -2.516, 11.126], [-2.907, 0.0, 11.131], [-0.001, -0.001, 11.122], [-2.904, -3.355, 12.318], [-4.359, -0.835, 12.323], [-5.811, 1.677, 12.318], [-0.0, -3.355, 12.326], [-1.455, -0.84, 12.321], [-1.45, -5.873, 12.321], [-5.813, -3.354, 12.318], [-5.843, -4.983, 13.976], [-7.25, -2.489, 14.025], [-11.574, 0.004, 13.975], [-5.837, 0.005, 14.034], [-7.258, -7.569, 14.031], [-8.721, -5.027, 14.055], [-2.937, -5.078, 13.979], [-5.355, -5.555, 16.495], [-7.674, -3.756, 16.419], [-9.948, -1.832, 16.49], [-5.071, -2.637, 16.493], [-7.274, -0.824, 16.388], [-8.164, -6.571, 16.416], [-3.084, -7.254, 16.422], [-4.795, -7.063, 18.791], [-7.078, -5.266, 18.791], [-9.362, -3.468, 18.791], [-4.38, -4.187, 18.791], [-6.663, -2.389, 18.791], [-8.946, -0.592, 18.791], [-3.965, -1.311, 18.791], [-6.04, -3.947, 21.144], [-8.324, -2.15, 21.144], [-10.607, -0.352, 21.144], [-5.625, -1.071, 21.144], [-6.456, -6.824, 21.144], [-8.739, -5.026, 21.144], [-3.757, -5.745, 21.144]]}, "work_of_adhesion_is_capped": "The calculated work to part is larger than the metal's own work of cohesion, so the work of adhesion is the latter. The work to part is the interface's, and a margin of under about 0.1 J/m² doesn't settle which would break first.", "notes_on_the_results": {"warnings": ["The first layer's atoms have moved sideways against one another by 1.0 Å in rms, so that layer has turned or rearranged under the rest of the film, and the results are for that structure. In PET-MAD this placing takes 2.77 J/m² to part, against a median of 2.77 for all 16.", "Relaxed from where they part, the two sides would give 3.10 J/m². The work to part is less, since a side lies lower when it's relaxed as it was first made."]}, "run_times": ["search of a film's placings with PET-MAD (70 atoms): 31 s on 16 vCPUs (Intel Xeon).", "r²SCAN+rVV10 relaxation of a slab, 5 runs (28 to 70 atoms): 59 to 710 s each on 16 vCPUs (AMD EPYC, Intel Xeon)."]}